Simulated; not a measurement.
{"subject": "SnO₂ with Bi on 6.25% of the Sn sites (1.7×10²¹ cm⁻³)", "series": ["Dopants on 6.25% of the Sn sites of SnO₂ (1.7×10²¹ cm⁻³)", "Bi on Sn in SnO₂"], "host": {"name": "SnO₂", "space_group": "P4_2/mnm", "conventional_vectors_ang": {"a": [4.759, 0.0, 0.0], "b": [0.0, 4.759, 0.0], "c": [0.0, 0.0, 3.201]}, "about": "Its lattice was relaxed beforehand in our DFT code, with r²SCAN.", "conduction_edge_at": "Γ", "valence_edge_at": "Γ"}, "cell": {"about": "One neutral dopant in a periodic cell with the undoped lattice, so the dopants form an ordered array, all of them substitutional, with no pairs, clusters or compensating defects. It doesn't show whether so much can be dissolved, or how much of it would be active in a real sample. In particular, one neutral dopant can't form a negative DX centre by taking another's electron.", "formula": "Sn15O32Bi", "nearest_dopants_apart_ang": 9.3, "vectors_ang": [[4.759, 4.759, 6.402], [-4.759, 4.759, -6.402], [-4.759, -4.759, 6.402]]}, "structure": {"method": "r²SCAN in VASP 6.6.1 (our patched build), on a k-mesh of 3×3×3, through Γ, with our own optimiser. PBEsol first relaxed 6 starts with no symmetry in a cell of 72 atoms: the dopant on its site, with its neighbours moved out or in, with a bond broken in either of two ways, and shaken. r²SCAN then relaxed the lowest few there, each with the symmetry that it nearly had, and the best once more with no symmetry and a bond stretched. The lowest, and up to three others that might be lower at this concentration, were then relaxed in this cell. A form with less symmetry is taken only if it's lower by about 0.03 eV. In r²SCAN, a dopant whose valence differs from the replaced atom's began with a moment, and unless one is given lost it, or was lower without it. A hybrid's own relaxation, which wasn't run, might trap a carrier that this leaves free.", "site": "Sn site, beside 6 O", "point_group": "mmm", "keeps_the_site's_symmetry": true, "dopant's_move_ang": 0.0, "bonds_ang": ["O 2.157", "O 2.157", "O 2.178", "O 2.178", "O 2.178", "O 2.178"], "the_replaced_atom's_bonds_ang": ["O 2.058", "O 2.058", "O 2.067", "O 2.067", "O 2.067", "O 2.067"], "atoms_near_the_dopant_ang": ["Bi 0.000 0.000 0.000", "O 1.525 1.525 0.000", "O -1.525 -1.525 0.000", "O -0.956 0.956 1.708", "O 0.956 -0.956 1.708", "O -0.956 0.956 -1.708", "O 0.956 -0.956 -1.708", "Sn 0.000 0.000 3.237", "Sn 0.000 0.000 -3.237", "O -3.277 1.435 0.000", "O -1.435 3.277 0.000", "O 1.435 -3.277 0.000", "O 3.277 -1.435 0.000", "Sn -2.394 2.394 1.609", "Sn 2.394 -2.394 -1.609", "Sn 2.394 -2.394 1.609", "Sn -2.394 2.394 -1.609", "Sn 2.412 2.412 1.611", "Sn -2.412 -2.412 -1.611", "Sn -2.412 -2.412 1.611", "Sn 2.412 2.412 -1.611", "O 1.454 1.454 3.186", "O -1.454 -1.454 -3.186", "O 1.454 1.454 -3.186", "O -1.454 -1.454 3.186"]}, "lattice_strain": {"method": "r²SCAN in VASP 6.6.1 (our patched build): the doped cell's stress, less the undoped cell's and corrected for the plane waves' cutoff and the forces left on its atoms, over the host's stiffness. This is the strain that would free the cell, to first order, averaged over the dopant's orientations. It includes the free carriers' own effect. The bands below are at the undoped lattice, and the gap's further change is the undoped host's under this strain, in r²SCAN.", "known_error": "Against measured lattices, for 17 dopants in Si, Ge, diamond, GaAs, GaSb and two oxides, the median error in the strain over the dopants' density was 0.25 Å³, or 9%, with every sign right, which passed our check. In those oxides, Nb's in SrTiO₃ was 1% too large, and Sn's in In₂O₃ 37% too small. It has no layered host.", "mean_linear_strain_percent": 0.54, "by_axis_percent": {"across c": 0.499, "along c": 0.62}, "linear_strain_over_the_dopants'_density_ang3": 3.13, "gap's_further_change_eV": -0.191}, "bands": {"method": "Each method is a self-consistent run in VASP 6.6.1 (our patched build) on the structure above, with a Gaussian smearing of 0.08 eV and no spin–orbit coupling. Our own script unfolds its orbitals by projecting them on the host's Bloch states. A doped cell's band edge is where most of the weight of the host's edge state has gone, so the dopant's own states may lie in the gap beyond it. Where the dopant splits degenerate states, an edge or valley is the mean of those that fold onto one k-point of the cell. Changes are from the same cell with no dopant, and an edge's own shift is against the mean potential at the cores of the host's atoms beyond the dopant's neighbours. A share on an atom is that of the weight within all the atoms' spheres. Carriers count as free where over half of their orbital (or 35%, if that gives a whole number of them) lies on the host's few states nearest the edge, or nearly all on its nearest dozen, and the edge itself holds some. Two filled orbitals that share one such state evenly count as one. The plane waves reach 430 eV, with the PAW files Bi_d_GW, O_GW and Sn_d. Levels are from the doped cell's valence edge, and their ranges are over the k-points that were run. The dopant's own are the states with over a quarter of their weight on it, within the energies that were looked at. For these levels, an edge that isn't well defined is taken as the undoped cell's, aligned by the potential at the cores, or, in a cell with no free carriers or partly filled band, as its lowest empty level, if that is higher.", "known_error": "Which of a dopant's carriers are bound, and its own levels, weren't checked against measurements, and one dopant in a cell can't be a mixture of charge states. Mo on 6.25% of In₂O₃'s In sites has no free electrons here in HSE06, though measured Mo-doped films have 2 to 5×10²⁰ cm⁻³. In our tests on F in ZnO and Al in Si, a cutoff of 620 eV with finer grids moved the meta-GGAs' change of gap, Fermi level and mass by at most 1%. For Al in 54 atoms of Si, a finer k-mesh moved HSE06's by 3%, 1% and under 1%. The array's shape matters. For 147 dopants in two shapes of cell, scaled to one concentration, r²SCAN's change of gap differed by a median of 0.012 eV (28% of it), and for one in ten by over 0.04 eV, or more than its own size.", "HSE06, a screened hybrid": {"k_mesh": "2×2×2, shifted off Γ", "spin": "It was started with a moment, and the array's moments are all parallel. An edge's level is the two spins' mean.", "outcome": "It gives no free carriers.", "moment_bohr_magnetons": {"cell": 1.0, "in_the_dopant's_sphere": 0.3, "in_its_neighbours'": 0.61}, "undoped_gap_eV": 2.827, "conduction_edge": {"note": "It isn't well defined, since the dopant spreads its weight over levels that lie well apart.", "split_in_the_majority_spin_between": [{"shift_eV": -1.5, "weight_percent": 50}, {"shift_eV": 0.912, "weight_percent": 48}]}, "valence_edge": {"shift_eV": -0.028, "weight_kept_percent": 99, "on_the_dopant_percent": 0.0, "minority_spin_over_majority_eV": 0.028}, "gap_between_the_cell's_filled_and_empty_bands_at_the_k_points_run_eV": 0.229, "impurity_bands_in_the_gap": [{"spin": "majority", "range_at_its_few_k_points_eV": [1.36, 1.96], "on_the_dopant_percent": 33, "on_its_neighbours_percent": 48, "can_hold_electrons": 1}], "dopant's_own_levels": [{"shell": "s", "spin": "majority", "range_at_its_few_k_points_eV": [1.8, 1.95], "on_the_dopant_percent": 33}, {"shell": "s", "spin": "minority", "range_at_its_few_k_points_eV": [2.86, 3.17], "on_the_dopant_percent": 31}], "energies_looked_at_eV": [-1.1, 6.4], "notes": ["Its k-mesh is too coarse to give a wide band's mean level or filling, and may part one such band into several entries."]}, "r²SCAN, a meta-GGA": {"k_mesh": "5×5×5, through Γ", "spin": "It was started with a moment, and the array's moments are all parallel. An edge's level is the two spins' mean.", "outcome": "The dopant mixes so strongly with the host's conduction band that its electrons are neither clearly free nor clearly bound, so they are given no number, Fermi level or mass.", "moment_bohr_magnetons": {"cell": 0.77, "in_the_dopant's_sphere": 0.21, "in_its_neighbours'": 0.47}, "undoped_gap_eV": 1.787, "conduction_edge": {"note": "It isn't well defined, since the dopant spreads its weight over levels that lie well apart.", "split_in_the_majority_spin_between": [{"shift_eV": -0.96, "weight_percent": 61}, {"shift_eV": 1.0, "weight_percent": 38}]}, "valence_edge": {"shift_eV": -0.034, "weight_kept_percent": 99, "on_the_dopant_percent": 0.0, "minority_spin_over_majority_eV": 0.021}, "impurity_bands_in_the_gap": [{"spin": "majority", "mean_eV": 1.46, "range_eV": [0.86, 1.61], "filled_percent": 89, "on_the_dopant_percent": 31, "on_its_neighbours_percent": 48, "can_hold_electrons": 1}], "dopant's_own_levels": [{"shell": "s", "lies": "in the gap", "spin": "majority", "mean_eV": 1.47, "range_eV": [1.13, 1.61], "filled_percent": 88, "on_the_dopant_percent": 31}, {"shell": "s", "lies": "in the conduction band", "spin": "minority", "mean_eV": 1.91, "range_eV": [1.7, 2.04], "filled_percent": 0, "on_the_dopant_percent": 31}], "energies_looked_at_eV": [-1.2, 5.3]}, "TASK, a meta-GGA made for band gaps": {"k_mesh": "5×5×5, through Γ", "spin": "It was started with a moment, and the array's moments are all parallel. An edge's level is the two spins' mean.", "outcome": "The dopant mixes so strongly with the host's conduction band that its electrons are neither clearly free nor clearly bound, so they are given no number, Fermi level or mass.", "moment_bohr_magnetons": {"cell": 0.97, "in_the_dopant's_sphere": 0.3, "in_its_neighbours'": 0.61}, "undoped_gap_eV": 2.658, "conduction_edge": {"note": "It isn't well defined, since the dopant spreads its weight over levels that lie well apart.", "split_in_the_majority_spin_between": [{"shift_eV": -1.464, "weight_percent": 46}, {"shift_eV": 0.788, "weight_percent": 52}]}, "valence_edge": {"shift_eV": -0.026, "weight_kept_percent": 99, "on_the_dopant_percent": 0.0, "minority_spin_over_majority_eV": 0.042}, "gap_between_the_cell's_filled_and_empty_bands_at_the_k_points_run_eV": -0.094, "impurity_bands_in_the_gap": [{"spin": "majority", "mean_eV": 1.64, "range_eV": [1.22, 1.76], "filled_percent": 98, "on_the_dopant_percent": 32, "on_its_neighbours_percent": 50, "can_hold_electrons": 1}, {"spin": "minority", "mean_eV": 2.2, "range_eV": [1.66, 2.35], "filled_percent": 2, "on_the_dopant_percent": 32, "on_its_neighbours_percent": 48, "can_hold_electrons": 1}], "dopant's_own_levels": [{"shell": "s", "lies": "in the gap", "spin": "majority", "mean_eV": 1.64, "range_eV": [1.22, 1.76], "filled_percent": 98, "on_the_dopant_percent": 32}, {"shell": "s", "lies": "in the gap", "spin": "minority", "mean_eV": 2.21, "range_eV": [1.66, 2.35], "filled_percent": 1, "on_the_dopant_percent": 32}], "energies_looked_at_eV": [-1.2, 6.2], "notes": ["The cell's own gap is negative, as its filled and empty bands overlap."]}, "LAK, a meta-GGA made for gaps and bonding": {"k_mesh": "5×5×5, through Γ", "spin": "It was started with a moment, and the array's moments are all parallel. An edge's level is the two spins' mean.", "outcome": "The dopant mixes so strongly with the host's conduction band that its electrons are neither clearly free nor clearly bound, so they are given no number, Fermi level or mass.", "moment_bohr_magnetons": {"cell": 0.98, "in_the_dopant's_sphere": 0.29, "in_its_neighbours'": 0.61}, "undoped_gap_eV": 2.191, "conduction_edge": {"note": "It isn't well defined, since the dopant spreads its weight over levels that lie well apart.", "split_in_the_majority_spin_between": [{"shift_eV": -1.249, "weight_percent": 51}, {"shift_eV": 0.869, "weight_percent": 47}]}, "valence_edge": {"shift_eV": -0.027, "weight_kept_percent": 99, "on_the_dopant_percent": 0.0, "minority_spin_over_majority_eV": 0.033}, "gap_between_the_cell's_filled_and_empty_bands_at_the_k_points_run_eV": -0.11, "impurity_bands_in_the_gap": [{"spin": "majority", "mean_eV": 1.45, "range_eV": [0.97, 1.59], "filled_percent": 99, "on_the_dopant_percent": 31, "on_its_neighbours_percent": 49, "can_hold_electrons": 1}, {"spin": "minority", "mean_eV": 2.15, "range_eV": [1.48, 2.33], "filled_percent": 1, "on_the_dopant_percent": 31, "on_its_neighbours_percent": 45, "can_hold_electrons": 1}], "dopant's_own_levels": [{"shell": "s", "lies": "in the gap", "spin": "majority", "mean_eV": 1.46, "range_eV": [0.97, 1.59], "filled_percent": 99, "on_the_dopant_percent": 32}, {"shell": "s", "lies": "in the gap", "spin": "minority", "mean_eV": 2.19, "range_eV": [1.81, 2.33], "filled_percent": 0, "on_the_dopant_percent": 32}], "energies_looked_at_eV": [-1.2, 5.7], "notes": ["The cell's own gap is negative, as its filled and empty bands overlap."]}}, "run_times": ["PBEsol relaxation of a doped cell in VASP, 6 runs (72 atoms): 307 to 665 s each on 8 vCPUs (AMD EPYC).", "r²SCAN relaxation of a doped cell in VASP, 4 runs (48 to 72 atoms): 851 to 4,201 s each on 32 vCPUs (AMD EPYC, Intel Xeon).", "r²SCAN stress of the doped cell in VASP (48 atoms): 1,970 s on 32 vCPUs (AMD EPYC).", "r²SCAN stress of the undoped cell in VASP (48 atoms): 475 s on 32 vCPUs (AMD EPYC).", "r²SCAN bands of the doped cell in VASP (48 atoms): 1,358 s on 32 vCPUs (AMD EPYC).", "r²SCAN bands of the undoped cell in VASP (48 atoms): 453 s on 32 vCPUs (AMD EPYC).", "TASK bands of the doped cell in VASP (48 atoms): 1,442 s on 32 vCPUs (AMD EPYC).", "TASK bands of the undoped cell in VASP (48 atoms): 420 s on 32 vCPUs (Intel Xeon).", "LAK bands of the doped cell in VASP (48 atoms): 1,130 s on 32 vCPUs (AMD EPYC).", "LAK bands of the undoped cell in VASP (48 atoms): 530 s on 32 vCPUs (AMD EPYC).", "HSE06 bands of the doped cell in VASP (48 atoms): 6,218 s on 32 vCPUs (Intel Xeon).", "HSE06 bands of the undoped cell in VASP (48 atoms): 1,456 s on 32 vCPUs (Intel Xeon)."]}